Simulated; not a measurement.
{"formula": "PbTe", "space_group": "Fm-3m", "property": "point defect", "of": {"defect": "Pb on Te's site"}, "method": {"name": "r²SCAN+rVV10 supercell at one k-point, searched from several starting structures in PBEsol, corrected for its size, and set against HSE06's band edges", "program": "VASP 6.6.1, with our DFT code for the band edges and the permittivity, and pydefect 0.10.1 for the correction", "known_error": "This sort of defect wasn't checked systematically, but donors' levels deeper than 0.1 eV were 0.4 eV from measured ones on average, and anion vacancies' 0.6 eV; formation energies were 0.5 eV off for Schottky and Frenkel pairs, nearly all in halides, and a like calculation of neutral oxygen vacancies was 0.8 eV off."}, "notes": ["Charges from +4 to −2 were calculated, in a supercell of 54 atoms whose images lie 13.8 Å apart. There, at one mean-value k-point, away from Γ, VASP relaxed 24 defect structures with PBEsol, and then, with r²SCAN+rVV10, the best at each charge that the defect held. A relaxation stops, often at its first step in the second functional, once it is predicted to gain under 4 meV more in the first or 8 meV in the second, and that gain is counted. One that runs out of steps may have up to 50 meV left. The size correction (after Kumagai and Oba) uses a static permittivity of over 200.", "The remaining notes are on the crystal's structure and ground state.", "The ground state's two gaps alone don't show whether spin–orbit coupling has inverted the bands.", "Without spin–orbit coupling, the gap in r²SCAN+rVV10 of a compound of Pb, Bi or Po can be far wider than the real one, as it is in PbTe and Bi₂Te₃.", "With spin–orbit coupling a gap in r²SCAN+rVV10 is usually too narrow, unless the bands are inverted, so it needn't be nearer the real one than the gap without."], "caution": "Some of these results are doubtful; see the notes after them.", "structure": {"cell": {"a": 6.49}, "sites": [["Pb", "4a", 0, 0, 0], ["Te", "4b", 0.5, 0.5, 0.5]], "relaxed_in": "r²SCAN+rVV10", "starting_structure": "a calculated one from the Materials Project"}, "values": {"host_band_gap_eV": 1.15, "stable_charges": null, "transition_levels": [{"charges": "+4/+2", "above_valence_band_eV": null, "below_conduction_band_eV": null}, {"charges": "+2/+1", "above_valence_band_eV": null, "below_conduction_band_eV": null}, {"charges": "+1/-1", "above_valence_band_eV": 0.47, "below_conduction_band_eV": 0.67}, {"charges": "-1/-2", "above_valence_band_eV": 0.48, "below_conduction_band_eV": 0.67}], "formation_energy_with_fermi_level_at_valence_band_top_eV": {"+4": -0.14, "+3": 0.51, "+2": null, "+1": 1.0, "0": 1.49, "-1": 1.95, "-2": 2.43}, "formation_energy_with_fermi_level_in_mid_gap_eV": null, "growth_for_these_energies": {"favours_the_defect": "most", "chemical_potentials_from_elements_at_0_K_eV": {"Pb": 0.0, "Te": -0.98}, "in_equilibrium_with": ["elemental Pb"]}, "opposite_growth": {"chemical_potentials_from_elements_at_0_K_eV": {"Pb": -0.98, "Te": 0.0}, "in_equilibrium_with": ["elemental Te"], "adds_to_formation_energy_eV": 1.96}, "unpaired_electrons": {"+4": 0, "+2": 0, "+1": 3, "-1": 1, "-2": 0}, "capture_of_a_carrier": {"charge_before": 3, "captures": "hole", "zero_phonon_line_eV": 0.65, "relaxation_energy_eV": 0.16, "mean_phonon_energy_meV": 10, "huang_rhys_factor": 16.5, "classical_barrier_to_nonradiative_capture_eV": 0.36, "emission_peak_if_radiative_eV": 0.49, "emission_width_at_300_K_eV": 0.22}}, "ground_state": {"method": "r²SCAN+rVV10", "program": "our DFT code", "energy_above_hull_meV_per_atom": 0, "magnetic_order": "none"}, "repeats": [{"of": "the study of a defect", "report": ["Where the record gives no value, any figure that this repeat has for it isn't a value either.", "With r²SCAN+rVV10, our DFT code recomputed the charge states that are stable or nearly so, on VASP's structures, with its own PAW files and elemental energies. The conditions of growth, the permittivity and HSE06's shift of the band edges weren't recomputed. Our DFT code's orbitals weren't examined, so VASP's runs decide which states count, and which of them move with a band edge. VASP's values are in brackets. Counting from the valence-band top, it has (+4/+1) at 0.38 eV (0.38 eV); (+1/−1) at 0.46 eV (0.47 eV); (−1/−2) at 0.49 eV (0.48 eV). The defect's formation energy in mid-gap is 1.29 eV (1.29 eV), and its emission peaks at 0.47 eV (0.49 eV). The band is 0.22 eV wide (0.22 eV) at 300 K, but that keeps the phonons' energy from VASP's forces. The light is that of the transition that was picked from VASP's levels, and its relaxation is 0.17 eV (0.16 eV).", "The repeat doesn't remove any doubt that the notes give."], "run_times": {"this_calculation": ["Our DFT code, r²SCAN+rVV10 single point, 5 runs (54 atoms, 1 k-point): from 15 s to 50 s (charged cell) on 4 vCPUs (AMD EPYC), summing to 3.5 min.", "Our DFT code, r²SCAN+rVV10 single point, 4 runs (54 atoms, 1 k-point, spin-polarised): from 25 s (charged cell) to 28 s on 16 vCPUs (AMD EPYC), summing to 1.7 min.", "pydefect, finite-size charge corrections, 7 runs: 2 to 3 s each on 4 vCPUs (AMD EPYC), summing to 15 s.", "Our DFT code, r²SCAN+rVV10 single point with band energies, 2 runs (2 atoms, 7×7×7 k-mesh): 4 s (bands at 26 k-points) and 5 s (bands at 4 k-points) on 4 vCPUs (AMD EPYC).", "Together these used 43 vCPU-minutes."]}}], "notes_on_the_results": {"notes": ["Aligned by the mean electrostatic potential, HSE06's valence-band top lies 0.13 eV below r²SCAN+rVV10's, and its conduction-band bottom 0.01 eV above r²SCAN+rVV10's, whose gap is 1.02 eV with the supercell's settings. These values leave out spin–orbit coupling, which narrows the ground state's gap by 0.93 eV. Unless it is said below, a deep level stays put while those edges move, so its depth changes by that edge's shift.", "The level (+1/−1) takes more than one electron at once, but there the charge 0 lies 0.02 eV higher, so near that a negative U isn't shown.", "At a charge of −2, it has 6 Pb at 3.10 Å, where Te had 6 Pb at 3.25 Å. At a charge of −1, with one unpaired electron, it has 6 Pb at 3.08 to 3.25 Å, where Te had 6 Pb at 3.25 Å. At a charge of +1, with three unpaired electrons and 37% of the atoms' spin on one Pb, it has 6 Pb at 3.27 to 3.35 Å, where Te had 6 Pb at 3.25 Å. At a charge of +4, it has 3 Te at 3.06 to 3.11 Å and 3 Pb at 3.19 to 3.25 Å, where Te had 6 Pb at 3.25 Å (of which 3 Pb are now 4.83 to 4.87 Å away), and lies 2.0 Å off the site.", "At a charge of +2 it or the atoms near it can rearrange, but the best such structure that was found misses being stable by 0.27 eV where it comes nearest: it has 3 Pb at 2.98 to 3.31 Å and 2 Te at 3.15 to 3.19 Å, where Te had 6 Pb at 3.25 Å (of which 3 Pb are now 4.20 to 4.32 Å away), and lies 1.5 Å off the site, and one Pb atom has moved 0.9 Å away from the defect's site.", "At a charge of +3 the defect can capture a hole from the valence-band top, which frees 0.65 eV. The atoms then move, by 5.4 amu^½ Å in mass-weighted distance, and give 0.16 eV to phonons, so the emission peaks at 0.49 eV. Of that relaxation, 0.03 eV is the correction for the cell's size, mostly for the ions' polarisation beyond it. The motion and its forces are only those within the cell. By the forces that set off that motion, the phonons' mean energy is 10 meV, and so the Huang–Rhys factor is 16. That makes the band 0.09 eV wide at half its height in the cold, and 0.22 eV at 300 K. The two states' parabolas cross 0.36 eV up, which is the classical barrier to capture without light. Any error in HSE06's gap passes into these energies. This capture is at the level (+4/+3), 0.65 eV above the valence-band top and 0.50 eV below the conduction-band bottom. That isn't among the levels above, since the state at a charge of +3 misses being stable by 0.27 eV where it comes nearest. In that state, with one unpaired electron and 39% of the atoms' spin on three Pb, it has 3 Pb at 3.14 to 3.23 Å and 3 Te at 3.16 to 3.24 Å, where Te had 6 Pb at 3.25 Å (of which 3 Pb are now 4.58 to 4.67 Å away), and lies 1.8 Å off the site. Stiff modes rule the phonons' mean energy, so the Huang–Rhys factor is a lower bound. In our tests in GaN, this method's emission peaks were 0.15 to 0.9 eV too low.", "The closed shell at a charge of +2 came out unstable beside a stable open one, from whose structure it wasn't started. So a lower form or spin of it may have been missed, and its energy and levels aren't settled. That charge may be the lowest in mid-gap, so the energy there isn't settled.", "These numbers aren't settled, and are only for information. The charges that came out stable are +4, +1, −1 and −2. With the Fermi level at the valence-band top, the formation energy came out at 0.89 eV at a charge of +2. Counted from the valence-band top, the runs put the level (+4/+1) at 0.38 eV. In mid-gap the formation energy came out at 1.29 eV.", "With the Fermi level less than 0.04 eV above the valence-band top its energy is below zero, so it would form until it had pushed the Fermi level back.", "No charge more positive than +4 was calculated, though it may reach one, so a level may be missing, and the formation energy too high. Each charge's spin was chosen in PBEsol, at a k-point that splits degenerate levels, so a higher one may be the true one. At a charge of +4 it has moved so far that it is really an interstitial beside a vacancy. Only the nearest neighbours are listed, so longer bonds may be left out.", "The remaining notes are on the crystal's structure and ground state.", "The crystal's relaxation began in space group Pnma with 8 atoms in the primitive cell, and ended within 0.03 Å of the higher symmetry of space group Fm-3m."]}, "run_times": {"this_property": ["Our DFT code, r²SCAN single point, 2 runs (2 atoms): 5 s (5×5×5 k-mesh) and 5 s (8×8×8 k-mesh) on 4 vCPUs (AMD EPYC).", "Our DFT code, r²SCAN single point with band energies, 3 runs (2 atoms): from 5 s (7×7×7 k-mesh, bands at 4 k-points) to 6 s (5×5×5 k-mesh, bands at 13 k-points) on 4 vCPUs (AMD EPYC), summing to 17 s.", "Our DFT code, HSE06 single point with band energies (2 atoms, 6×6×6 k-mesh, bands at 1 k-point): 8 s on 16 vCPUs (AMD EPYC).", "Our DFT code, r²SCAN DFPT Γ-point phonons, permittivity and Born charges with their ground state (2 atoms, 7×7×7 k-mesh, 11×11×11 k-mesh for the density and further k-points of its own for the field's response): 56 s on 4 vCPUs (AMD EPYC).", "Our DFT code, r²SCAN DFPT Γ-point phonons with their ground state (2 atoms, 11×11×11 k-mesh): 16 s on 4 vCPUs (AMD EPYC).", "pydefect, finite-size charge corrections, 27 runs: 1 to 4 s each on 4 vCPUs, summing to 52 s.", "Its runs, timed or not, include those on the perfect crystal, and any on an element, but not those behind its hull of competing phases."]}}